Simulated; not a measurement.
{"formula": "K2MgMnF6", "space_group": "Fm-3m", "property": "magnetic ground state among collinear orders", "method": {"name": "r²SCAN+U (U = 1.7 eV on Mn)", "program": "dft", "known_error": "On oxides and halides with a U in our tests, it told rightly whether a magnet has a net moment or is an antiferromagnet in 158 of 184, missed measured ordered moments by 0.3 μB on average, and gave an order to 10 of 11 that really have none. Its competing phases and elements may have used any of our builds. Put on one zero, their energies agreed within 0.13 meV per atom in nine of ten, but about one magnetic run in fifty ended in another state."}, "notes": ["The moments are spins alone, and a site's is that within a sphere whose radius is about 0.4 of its atom's shortest bond.", "In our tests on five chlorides and bromides, the gap in r²SCAN with a U was up to 1.5 eV too narrow. We have tested no fluoride, whose gap may be several eV too narrow."], "caution": "Some of these results are doubtful; see the notes after them.", "values": {"magnetic_order": "antiferromagnetic", "kind_of_order_is_decided_in_this_method": true, "net_moment_μB_per_formula_unit": 0.0, "site_moments_μB": {"Mn": [4.25, -4.25]}, "list_of_orders": [{"order": "the ground state's order (spins opposed in 2/3 of the Mn–Mn pairs at 5.78 Å)", "energy_meV_per_magnetic_atom": -0.5}, {"order": "spins opposed in half of the Mn–Mn pairs at 5.78 Å", "energy_meV_per_magnetic_atom": -0.4}, {"order": "parallel spins", "energy_meV_per_magnetic_atom": 0}]}, "structure": {"cell": {"a": 8.168}, "sites": [["K", "8c", 0.25, 0.25, 0.25], ["Mg", "4a", 0, 0, 0], ["Mn", "4b", 0.5, 0.5, 0.5], ["F", "24e", 0.2424, 0, 0]], "relaxed_in": "r²SCAN+U (U = 1.7 eV on Mn)", "starting_structure": "a calculated one from the Alexandria database"}, "ground_state": {"method": "r²SCAN+U", "program": "dft", "energy_above_hull_meV_per_atom": 1}, "notes_on_the_results": {"notes": ["By their coarse meshes of k-points, the list's energies can be several meV off.", "The lowest orders that were compared lie within 1 meV per magnetic atom of each other, so in this method the crystal would order only below about 10 K, if at all, unless other pairs of spins couple more strongly.", "Spins are opposed in 2/3 of the Mn–Mn pairs at 5.78 Å and in none at 8.17 Å. The spins form alternating (100) layers, 4.1 Å apart.", "This is the lowest state found from three collinear starts. The list's distances and energies, per Mn, are from rougher runs with fewer k-points, on the structure relaxed from parallel spins. With the full k-points, and relaxed only where that promised a gain, this state lies 0.5 meV per Mn below parallel spins. Relaxing this order promised next to no gain, so its structure is the one to which the parallel start relaxed."]}}